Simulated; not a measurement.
{"formula": "TlCoCl3", "space_group": "P6_3/mmc", "property": "magnetic ground state among collinear orders", "method": {"name": "r²SCAN+U (U = 2.3 eV on Co)", "program": "dft", "known_error": "On oxides and halides with a U in our tests, it told rightly whether a magnet has a net moment or is an antiferromagnet in 158 of 184, missed measured ordered moments by 0.3 μB on average, and gave an order to 10 of 11 that really have none. Its competing phases and elements may have used any of our builds. Put on one zero, their energies agreed within 0.13 meV per atom in nine of ten, but about one magnetic run in fifty ended in another state."}, "notes": ["The moments are spins alone, and a site's is that within a sphere whose radius is about 0.4 of its atom's shortest bond.", "The values with spin–orbit coupling rest on a further run, with no atom moved and the spins started along c. All the others leave it out.", "A real form can lie above another if it is made at high pressure or temperature. DFT can also misrank two forms, as r²SCAN puts rutile above anatase, and hcp Co above bcc.", "In our tests on five chlorides and bromides, the gap in r²SCAN with a U was up to 1.5 eV too narrow."], "caution": "Some of these results are doubtful; see the notes after them.", "structure": {"cell": {"a": 6.941, "c": 5.931}, "sites": [["Tl", "2c", "1/3", "2/3", 0.25], ["Co", "2a", 0, 0, 0], ["Cl", "6h", 0.8379, 0.6758, 0.25]], "relaxed_in": "r²SCAN+U (U = 2.3 eV on Co)", "starting_structure": "a calculated one from the Materials Project"}, "values": {"magnetic_order": "antiferromagnetic", "kind_of_order_is_decided_in_this_method": true, "net_moment_μB_per_formula_unit": 0.0, "site_moments_μB": {"Co": [2.66, -2.66]}, "with_spin_orbit": {"sizes_of_spin_moments_μB": {"Co": 2.65}}, "without_it_on_the_same_k_points": {"sizes_of_spin_moments_μB": {"Co": 2.66}}, "list_of_orders": [{"order": "the ground state's order (spins opposed in all of the Co–Co pairs at 2.98 Å and 2/3 at 6.93 Å)", "energy_meV_per_magnetic_atom": -8.5}, {"order": "spins opposed in all of the Co–Co pairs at 2.98 Å and none at 6.93 Å", "energy_meV_per_magnetic_atom": -8.1}, {"order": "spins opposed in half of the Co–Co pairs at 2.98 Å and 2/3 at 6.93 Å", "energy_meV_per_magnetic_atom": -5.3}, {"order": "spins opposed in half of the Co–Co pairs at 2.98 Å and none at 6.93 Å", "energy_meV_per_magnetic_atom": -4.2}, {"order": "parallel spins", "energy_meV_per_magnetic_atom": 0}]}, "ground_state": {"method": "r²SCAN+U", "program": "dft", "energy_above_hull_meV_per_atom": 14}, "notes_on_the_results": {"notes": ["By their coarse meshes of k-points, the list's energies can be several meV off.", "In a separate calculation of its elastic constants at 0 K, a strain lowered the structure's energy, so it came out mechanically unstable. These values are for it undistorted.", "The crystal lies 14 meV per atom above another structure of this formula, one from the Materials Project in space group Pbca.", "Spins are opposed in all of the Co–Co pairs at 2.97 Å. The spins form alternating (102) layers, 2.7 Å apart.", "This is the lowest state found from seven collinear starts. The list's distances and energies, per Co, are from rougher runs with fewer k-points, on the structure relaxed from parallel spins. With the two compared states relaxed and with the full k-points, this state lies 9.2 meV per Co below parallel spins. The list leaves out further states, from −1.6 up.", "The electrons with a U may settle in several states, and this is the lowest that a search found in this cell."]}}